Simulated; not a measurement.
{"step": "SiH3Cl* → SiH2Cl* + H*", "covered_by": "I*, 7 in the cell, or 5.6 a nm²", "face": "tetragonal MoSi₂(112)", "about": "Part of a network of reactions for the thermal atomic layer deposition of MoSi2 on itself. The slab was cut from the crystal at rev-vdW-DF2's lattice (a = 3.215, c = 7.867 Å), and is 8.3 Å thick, with its lowest 57% of atoms held and Si outermost. In rev-vdW-DF2 it had the lowest surface energy of 19 endings of 9 low-index faces that aren't polar, each in its smallest cell, at chemical potentials midway between those of the film's equilibria with its two neighbouring solids. In rev-vdW-DF2's tests of this slab with Cl, CO and an adatom, a finer k-mesh than the energies' moved an energy of adsorption by up to 0.02 eV (1.8%), a wider cell (where the site was the same) by 0.03 eV (2.3%), and more held layers by 0.09 eV (7.4%), where the percentages are of those energies' mean size. Its outer atoms shift off their symmetric places, in patterns that lie within 0.02 eV a cell of one another. The film is taken to be this form of the crystal, though it may grow in another, or be amorphous.", "method": "Plane-wave PAW DFT in our DFT code. rev-vdW-DF2 made the structures and vibrations, from starts that learned potentials proposed, and r²SCAN+rVV10, optB88-vdW and RPBE are single points on those structures. optB88-vdW is close kin to rev-vdW-DF2, so their agreement shows little. RPBE has no dispersion, so it binds large fragments too weakly, to the slab and to each other. A star marks what is adsorbed. Energies are electronic, with no zero-point energy unless they say so. PET-MAD ran with D3 dispersion. The slab is Mo24Si60, with its lowest 48 atoms held, in a cell of 1.24 nm² by 27.5 Å, with a dipole correction. Its k-mesh is 2×2 shifted for structures and 3×3 for energies, which are extrapolated from a Gaussian smearing of 0.2 eV. Each energy had a search for lower electronic states. rev-vdW-DF2's also tested for a magnet, and the other methods have spin only where it found one. In a bond or a structure the slab's atoms are marked (s) and the layer's (l), and z is from the slab's highest atom under the layer alone. Atoms count as bonded within 1.22 times the sum of their covalent radii plus 0.1 Å, and hollows of different stacking aren't told apart. Wavenumbers are with the slab held still, so by the reduced mass the stretch of a bond to one of its atoms is too low, by up to about half where that atom is much the lighter. The layer is held still too, so the stretch of a heavy atom's bond to one of its light atoms can be several times too low. The layer's copies are spectators, and whatever the equation names is added to them. Every structure has that same count, which stay whole on the slab but are arranged anew, and its energy is taken against the layer alone, as its own search arranged it, which needn't be the lowest way. What is added can squeeze the spectators into the rest of a small cell, which can cost more than on a wide face at this coverage. Only a metal atom that is added, bare or in a complex, may bond to spectators, and not if one of its ligands is their like. Any other bond to one counts as another species, and so as another step. Whether such a layer would form, or last at a process's temperature, isn't tested here. Each reactant and product is at its lowest found, in a cell of its own with the whole layer. But SiH3Cl* was sought by landing the free molecule, so a lower form may lie behind a barrier. A path may pass through such a form, and the values still count from the given one.", "the_layer_alone_in_rev-vdW-DF2": {"copies_by_their_bonds": {"I to 1 Si": 6, "I to 1 Mo and 2 Si": 1}, "it_rebuilds_the_face": "It moves atoms of the slab by up to about 1.0 Å."}, "search": "The learned potential PET-MAD began 18 scans and 40 guesses with the bonds half made, tried tops in 112 further arrangements of the spectators, and refined the lowest. DFT tried 2 of its lowest paths, and a lower one may exist. Moves between sites, of the spectators too, are taken to be faster than the step.", "known_errors": ["Against 15 barriers of small molecules on Ru, Rh, Ir and NiAl, derived from measurements (three are those of functionals that match molecular beams, one of them RPBE), the mean absolute error was 0.41 eV (46% of the mean size) in rev-vdW-DF2, 0.50 (55%) in r²SCAN+rVV10, 0.35 (39%) in optB88-vdW and 0.16 (18%) in RPBE. On average rev-vdW-DF2 put the 7 from the gas 0.56 eV (77%) too low, the 5 splittings on the surface 0.29 eV (31%) too low and the 3 recombinations 0.28 eV (22%) too high. In rev-vdW-DF2, 29 differences between them of over 0.2 eV (0.87 on average) were 58% off, and 86% had the right sign. So rev-vdW-DF2 missed our pass mark (0.2 eV and 25%, with differences under 50% off and 85% right in sign). RPBE met it. Trends between faces are barely tested. No measured case had a halogen, a precursor or a large ligand, or was on Mo or a silicide.", "That check is of clean faces. Among spectators only two values were checked, water's binding among O on Ru and CO's barrier to burning among O on Rh (with 0.44 of a layer, against the measured 0.5), and the mean absolute error was 0.18 eV (20% of the mean size) in rev-vdW-DF2, 0.33 (37%) in r²SCAN+rVV10, 0.18 (21%) in optB88-vdW and 0.27 (30%) in RPBE. These are too few for a pass.", "A lower arrangement may exist. A fragment that is no step's reactant has seldom had such a start.", "Of 161 random states and tops on covered faces, a search twice as long from another seed found one lower by over 0.1 eV for 29 (18%), by 1.12 eV at most, and only a higher one for 25. It found one for 1 of the 2 that had none.", "In 14 random cases with no spin in the narrower cells, VASP's r²SCAN+rVV10 gave the saddles' heights over their two ends within 0.008 eV of this program's on average (1.0% of their mean size), and 0.04 eV at worst."], "outcome": "The top is a saddle that was converged on DFT's forces, with a negative curvature along its mode. DFT relaxations from its two sides gave the structures before and after it. Those could stop at 0.05 eV/Å, so either may be a shelf and no true minimum.", "top_above_the_reactants_eV": {"covered": {"rev-vdW-DF2": 1.21, "r²SCAN+rVV10": 1.15, "optB88-vdW": 1.26, "RPBE": 2.27, "range": "1.12 eV, 76% of their mean size (0.11 eV without RPBE)"}, "clean": {"rev-vdW-DF2": 0.33, "r²SCAN+rVV10": 0.36, "optB88-vdW": 0.41, "RPBE": 0.34}}, "top_above_the_free_molecule_eV": {"covered": {"rev-vdW-DF2": 1.0, "r²SCAN+rVV10": 0.93, "optB88-vdW": 0.97, "RPBE": 2.37, "range": "1.44 eV, 109% of their mean size (0.07 eV without RPBE)", "signs": "agree"}, "clean": {"rev-vdW-DF2": -0.01, "r²SCAN+rVV10": 0.01, "optB88-vdW": 0.01, "RPBE": 0.48}}, "top_above_the_products_eV": {"covered": {"rev-vdW-DF2": 1.15, "r²SCAN+rVV10": 1.22, "optB88-vdW": 1.07, "RPBE": 1.08, "range": "0.15 eV, 13% of their mean size (0.15 eV without RPBE)"}, "clean": {"rev-vdW-DF2": 1.41, "r²SCAN+rVV10": 1.6, "optB88-vdW": 1.49, "RPBE": 1.44}}, "reaction_energy_eV": {"covered": {"rev-vdW-DF2": 0.06, "r²SCAN+rVV10": -0.07, "optB88-vdW": 0.19, "RPBE": 1.2, "range": "1.27 eV, 334% of their mean size (0.26 eV without RPBE)", "signs": "differ"}, "clean": {"rev-vdW-DF2": -1.08, "r²SCAN+rVV10": -1.24, "optB88-vdW": -1.08, "RPBE": -1.09}}, "rise_of_the_top_from_the_clean_face_eV": {"rev-vdW-DF2": 1.01, "r²SCAN+rVV10": 0.92, "optB88-vdW": 0.95, "RPBE": 1.89, "range": "0.97 eV, 81% of their mean size (0.09 eV without RPBE)", "signs": "agree"}, "rates": {"about": "By transition-state theory, at kT/h over the highest in free energy of the top and the two sides, with no tunnelling, diffusion or count of equivalent paths. Where two fragments meet, a constant is per site, and is to be multiplied by both coverages. The adsorbate's atoms vibrate harmonically on a rigid slab, with imaginary modes and those under 50 cm⁻¹ raised to that, which understates the entropy of what is loosely bound. They leave out the layer's own vibrations and the entropy of its arrangements.", "°C": [200, 300, 400], "forward": {"rev-vdW-DF2_zero_point_change_to_the_top_eV": -0.07, "rev-vdW-DF2_prefactor_over_the_top_at_300_°C_per_s": "1.5e+11", "log10_rate_constant_per_s": {"rev-vdW-DF2": [-1.0, 1.2, 2.7], "r²SCAN+rVV10": [-0.4, 1.7, 3.1], "optB88-vdW": [-1.5, 0.7, 2.3], "RPBE": [-12.3, -8.2, -5.3], "range": [11.9, 9.9, 8.4], "range_without_RPBE": [1.1, 1.0, 0.8]}}, "backward": {"rev-vdW-DF2_zero_point_change_to_the_top_eV": -0.04, "rev-vdW-DF2_prefactor_over_the_top_at_300_°C_per_s": "1.3e+13", "log10_rate_constant_per_s": {"rev-vdW-DF2": [1.3, 3.4, 4.9], "r²SCAN+rVV10": [0.5, 2.7, 4.3], "optB88-vdW": [2.1, 4.0, 5.4], "RPBE": [2.0, 4.0, 5.4], "range": [1.6, 1.3, 1.1], "range_without_RPBE": [1.6, 1.3, 1.1]}}, "from_the_gas": {"about": "Of an ideal gas that is trapped at every collision, and then either leaves or takes this step, on 15 sites a nm². It assumes a free way to where the path begins, which may be a ready hole in the layer, so the real chance may be orders of magnitude lower.", "collisions_per_site_and_s_at_10_Pa": [9900.0, 9000.0, 8300.0], "log10_chance_per_collision_if_the_way_in_is_free": {"rev-vdW-DF2": [-14.0, -12.0, -10.6], "r²SCAN+rVV10": [-13.3, -11.5, -10.2], "optB88-vdW": [-13.7, -11.8, -10.4], "RPBE": [-28.6, -24.1, -20.9], "range": [15.3, 12.6, 10.7], "range_without_RPBE": [0.7, 0.5, 0.4]}}}, "in_rev-vdW-DF2": {"apart": {"SiH3Cl*": "it lies clear of the slab", "H*": "H to 1 Mo and 1 Si", "SiH2Cl*": "Si to 1 Si"}, "along_the_path": {"before": {"eV_against_the_top_on_the_structures_mesh": -1.01, "parting_Si1–H4_Å": 1.49, "bonded": "no bond to the slab"}, "top": {"eV_against_the_top_on_the_structures_mesh": 0.0, "parting_Si1–H4_Å": 1.95, "bonded": "Si to 1 Si; H to 1 Si"}, "after": {"eV_against_the_top_on_the_structures_mesh": -0.79, "parting_Si1–H4_Å": 2.91, "bonded": "Si to 1 Si; H to 1 Mo and 1 Si"}}, "at_the_top": {"bonds_to_the_slab_Å": {"Si1–Si(s)": [2.57], "H4–Si(s)": [1.62]}, "own_bonds_Å": {"Si1–H2": 1.49, "Si1–H3": 1.49, "Si1–Cl5": 2.1}, "bader_charge_e": -0.4, "bader_charges_e": {"Si1": 2.15, "H2": -0.63, "H3": -0.61, "H4": -0.56, "Cl5": -0.75}, "work_function_eV": {"the_layer_alone": 5.22, "with_it": 5.0}, "wavenumbers_cm-1": "713i 59 79 93 150 223 447 474 653 677 732 862 1566 2154 2192", "to_the_nearest_spectators_Å": ["H2–I(l) 3.10", "H3–I(l) 3.17", "Si1–I(l) 3.68"], "structure_Å": "Si1 0.00 0.00 2.23; H2 -1.22 -0.21 3.05; H3 1.03 -1.04 2.50; H4 -1.20 -0.12 0.71; Cl5 0.71 1.87 2.85; Si(s) 0.04 -0.08 -0.34; I(l) -4.18 -0.71 2.27; I(l) 2.65 -3.75 2.27; I(l) -2.49 2.46 1.10"}}, "notes": ["The two faces' tops are bound in unlike ways, so their difference includes a change of path."], "doubts": ["Some of these results are doubtful; see the notes after them."], "notes_on_the_results": {"doubts": ["SiH3Cl*, with the layer, moves an atom of the slab by about 0.97 Å, so it doesn't simply lie on the face as that was cut.", "H*, with the layer, moves an atom of the slab by about 0.96 Å, so it doesn't simply lie on the face as that was cut.", "SiH2Cl*, with the layer, moves an atom of the slab by about 0.82 Å, so it doesn't simply lie on the face as that was cut.", "In rev-vdW-DF2 1 of 5 starts of SiH2Cl* didn't stay as they were. The lowest of those became SiHCl* + H*, 0.34 eV above the given state, which may be short-lived.", "In rev-vdW-DF2 1 of 5 starts of SiH2Cl* on the clean face didn't stay as they were. The lowest of those became SiHCl* + H*, 0.42 eV below the given state, which may be short-lived.", "The top, with the layer, moves an atom of the slab by about 0.89 Å, so it doesn't simply lie on the face as that was cut."]}, "run_times": ["a search for a fragment's layers with the learned potential PET-MAD (102 atoms): 2,400 s on 16 vCPUs (AMD EPYC).", "anneals by molecular dynamics, and relaxations with a learned potential, and not DFT (91 atoms): 99 s on one shared H100.", "relaxations with a learned potential, and not DFT (91 atoms): 2 s on one shared H100.", "rev-vdW-DF2 relaxation of a slab in our DFT code, 5 runs (91 atoms): 82 to 114 s each on 16 vCPUs (AMD EPYC).", "rev-vdW-DF2 single point on a slab in our DFT code, with a search for lower electronic states, 4 runs (91 to 96 atoms): 32 to 467 s each on 16 vCPUs (AMD EPYC, Intel Xeon).", "a search for a fragment's poses with the learned potential PET-MAD (89 atoms): 198 s on 16 vCPUs (AMD EPYC).", "a search for a step's saddles with the learned potential PET-MAD, 2 runs (89 to 96 atoms): 973 to 3,535 s each on 16 vCPUs (AMD EPYC, Intel Xeon).", "a search for a fragment's poses among spectators with the learned potential PET-MAD (96 atoms): 881 s on 16 vCPUs (Intel Xeon).", "rev-vdW-DF2 search for a saddle and its ends in our DFT code, with the learned potential PET-MAD choosing the steps (96 atoms): 669 s on 16 vCPUs (AMD EPYC).", "r²SCAN+rVV10 single point on a slab in our DFT code, with a search for lower electronic states, 2 runs (91 to 96 atoms): 152 to 291 s each on 16 vCPUs (AMD EPYC, Intel Xeon).", "optB88-vdW single point on a slab in our DFT code, with a search for lower electronic states, 2 runs (91 to 96 atoms): 52 to 70 s each on 16 vCPUs (AMD EPYC).", "RPBE single point on a slab in our DFT code, with a search for lower electronic states, 2 runs (91 to 96 atoms): 108 to 124 s each on 16 vCPUs (Intel Xeon).", "rev-vdW-DF2 force constants of an adsorbate by finite differences in our DFT code (96 atoms): 469 s on 16 vCPUs (AMD EPYC)."]}